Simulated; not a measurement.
{"formula": "KNaGa2H8", "space_group": "R-3m", "property": "effective masses", "method": {"name": "r²SCAN without spin–orbit coupling or phonons, as the bare bands' conductivity masses, averaged over each edge's carriers at 300 K", "program": "The DFT code and BoltzTraP2 26.3.1", "known_error": "In our tests against HSE06 with spin–orbit coupling, r²SCAN's mean masses were 8% off for the electrons of 12 semiconductors and 13% off for the holes of nine, which were mostly too light."}, "notes": ["A carrier's mass is the harmonic mean over directions.", "The distance to the next band is the least at one k-point, among the states within 0.1 eV of the edge.", "Coordinates of k are in the reciprocal axes of the conventional cell.", "The remaining notes are on the crystal's structure and ground state.", "The gap in r²SCAN is typically 20 to 30% too narrow, by our tests."], "values": {"electron_mass_mₑ": 0.45, "electron_masses_by_direction_mₑ": {"in the ab plane": 0.35, "along c": 1.2}, "electron_density_of_states_mass_mₑ": 0.51, "effective_density_of_conduction_states_at_300_K_per_cm3": 9.2e+18, "conduction_bottom_at": "zone-boundary point k = (0, 0, 1.5)", "distance_to_the_next_conduction_band_eV": 0.63, "hole_mass_mₑ": 1.6, "hole_masses_by_direction_mₑ": {"in the ab plane": 1.2, "along c": 3.7}, "hole_density_of_states_mass_mₑ": 5.9, "effective_density_of_valence_states_at_300_K_per_cm3": 3.6e+20, "valence_top_at": "near k = (0.25, 0.37, 1)", "distance_to_the_next_valence_band_eV": 0.2}, "structure": {"cell": {"a": 5.363, "c": 19.164}, "sites": [["K", "3a", 0, 0, 0], ["Na", "3b", 0, 0, 0.5], ["Ga", "6c", 0, 0, 0.2298], ["H", "6c", 0, 0, 0.1476], ["H", "18h", 0.1603, 0.8397, 0.2584]], "relaxed_in": "r²SCAN", "starting_structure": "a calculated one, made by putting other elements into a structure from the Materials Project or the Crystallography Open Database and relaxing it with the learned potential PET-OMat"}, "ground_state": {"method": "r²SCAN", "program": "dft", "energy_above_hull_meV_per_atom": 0, "magnetic_order": "none"}, "run_times": {"this_property": ["r²SCAN single point with band energies, 2 runs (12 atoms, 108 k-points): 7 s (bands at 40 k-points) and 7 s (bands at 39 k-points) on 4 vCPUs (Intel Xeon).", "r²SCAN single point with band energies, 4 runs (12 atoms, 108 k-points): from 4 s (bands at 255 k-points) to 14 s (bands at 320 k-points) on 16 vCPUs, summing to 35 s.", "BoltzTraP2, band interpolation and Boltzmann transport (12 atoms, 3 bands, 558 irreducible k-points): 28 s on 4 vCPUs (AMD EPYC).", "Together these used 12 vCPU-minutes."]}}